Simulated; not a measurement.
{"formula": "ZrSbSe4", "space_group": "C2/m", "property": "optical response and colour of a metal", "method": {"name": "r²SCAN+rVV10", "program": "dft", "known_error": "In our tests on 21 metals, its reflectance near 633 nm missed the measured one by 4 percentage points in the median, but by 19 to 28 in copper, TiN and AuAl₂, and in an earlier test by 38 in VN."}, "notes": ["The spectrum is that of independent particles, without local fields or spin–orbit coupling. The free electrons' damping isn't calculated, but taken as 0.1 eV. The transitions between bands are smeared by 0.1 eV, and their lifetimes, which would smooth peaks and dips, are left out.", "A reflectance is a flat surface's at normal incidence, and the colour is that of its mirror reflection in daylight. They and ε are means over polarisations. The film is free-standing and has that mean ε, and the sunlight is AM1.5G. The sphere is far smaller than the wavelength, and a value for a range is a mean over photon energy. The dip is the lowest clear local minimum from 390 to 750 nm, and its place is only rough.", "Local fields would change ε most for light polarised perpendicular to its layers.", "The lowest plasmon is taken as the first energy at which ε₁ rises through zero with an ε₂ under 2, or under 5 if that zero is sharp. The strongest peak of energy loss can lie far higher. Over 8 eV ε₁ often grazes zero, so the plasmon can be many eV wide, and another zero could have counted. Its energy hasn't been tested against measurement."], "values": {"unscreened_plasma_energy_of_free_electrons_eV": 2.68, "least_unscreened_plasma_energy_over_polarisations_eV": 1.04, "polarisation_of_plasmon_and_onset": "in the direction in which the crystal conducts best", "lowest_plasmon_eV": 8.52, "interband_onset_eV": 0.46, "reflectance_percent": {"450 nm": 30, "550 nm": 29, "633 nm": 36, "650 nm": 37}, "permittivity_at_633_nm": {"ε1": 5.4, "ε2": 9.0}, "dip_in_reflectance": {"wavelength_nm": 500, "reflectance_percent": 25}, "interband_ε2": {"0.5 eV": 1.3, "0.75 eV": 3.1, "1 eV": 6.4, "1.25 eV": 4.3, "1.5 eV": 5.5, "2 eV": 8.3, "3 eV": 6.0, "5 eV": 13}, "colour_CIELAB": {"L*": 61, "a*": 9, "b*": 1, "C*": 9}, "sunlight_absorbed_by_an_opaque_piece_percent": 67, "daylight_through_a_10_nm_film_percent": 56, "width_of_hyperbolic_range_eV": 0.38, "absorption_of_a_small_sphere_in_water_um2_per_um3": {"400 to 700 nm": 9.9, "700 to 1350 nm": 5.0}, "mean_interband_ε2_from_800_to_2500_nm": 4.3}, "structure": {"cell": {"a": 12.607, "b": 3.807, "c": 6.781, "beta": 99.13}, "sites": [["Zr", "2a", 0, 0, 0], ["Sb", "2d", 0, 0.5, 0.5], ["Se", "4i", 0.1278, 0, 0.3607], ["Se", "4i", 0.3753, 0, 0.128]], "relaxed_in": "r²SCAN+rVV10", "starting_structure": "a calculated one from the Alexandria database"}, "ground_state": {"method": "r²SCAN+rVV10", "program": "dft", "energy_above_hull_meV_per_atom": 69, "magnetic_order": "none"}, "notes_on_the_results": {"notes": ["The free electrons' plasma energy is 2.68 eV (3.7 along c, 2.6 along b and 1.0 perpendicular to the bc plane). The plasmon is given for light polarised in the direction in which the crystal conducts best. That polarisation's ε₁ first rises through zero at 1.08 eV, but with an ε₂ of 9.0 that is too damped to count as a plasmon. The lowest zero that is sharp, or has little loss, is the plasmon at 8.52 eV.", "Up to 8 eV, the mean ε₂ of the transitions between bands has local peaks of 6.6 at 1.0 eV, 10 at 1.8 eV and 16 at 5.2 eV. For light polarised in the direction in which the crystal conducts best, the ε₂ of the transitions between bands first reaches 1 at 0.46 eV. A clear window, in which it stays under 1 just above the plasmon, is looked for only where the plasmon lies under 5 eV.", "At 633 nm, by axis, ε is 1.6 + 12i along b, 6.3 + 13i at 6° from c and 8.4 + 2.2i nearly perpendicular to the bc plane. Depending on the polarisation, the reflectance runs from 25 to 42%, a contrast of 18 points by the unrounded values.", "Between 0.5 and 5 eV, a small sphere of it in water absorbs with its most prominent peak at 2.27 eV, where its cross-section for each volume is 13 μm² per μm³ and ε is 1.9 + 7.3i for the polarisation that absorbs most. By 5 eV that cross-section has risen further, to 32. The sphere's plasmon needs ε₁ near −3.5 and a small ε₂.", "From 0.34 eV to 0.72 eV the crystal is hyperbolic: ε₁ is negative for one polarisation and positive for another, and in both larger in size than ε₂. The loss matters least at 0.49 eV, where ε is −38 + 12i along c and 8.0 + 2.9i perpendicular to the bc plane. Its lower end is set by the positive ε₁, and just beyond it ε is 2.9 + 3.1i perpendicular to the bc plane. Its upper end is set by the negative ε₁, and just beyond it ε is −6.9 + 7.5i along c."]}, "run_times": {"this_property": ["r²SCAN+rVV10 single point with independent-particle optics (6 atoms, 432 k-points, 96 bands, k·p interpolation between the k-points): 30 s on 16 vCPUs (AMD EPYC)."]}}